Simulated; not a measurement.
{"formula": "Sr2Mn3Bi2O2", "space_group": "I4/mmm", "property": "relaxed structure and formation energy", "method": {"name": "r²SCAN", "program": "our DFT code", "known_error": "On magnetic metals in our tests, it missed measured formation enthalpies by 0.08 eV per atom and volumes by 2% on average. Its competing phases and elements may have used any of our builds. Put on one zero, their energies agreed within 0.13 meV per atom in nine of ten, but about one magnetic run in fifty ended in another state."}, "notes": ["A learned potential took the relaxation's first steps, and DFT finished it. No distortion of lower symmetry was looked for, except any that an order of spins or orbitals brings, so the crystal may be unstable against one.", "The values with spin–orbit coupling rest on a further run, with no atom moved and the spins started along c. All the others leave it out. In our tests on six compounds, our DFT code and VASP differed by 0.01 eV per atom on average in the coupling's effect on the formation energy.", "The hull is built from a list of measured and predicted phases of these elements, in the same method. Most of those were relaxed by a learned potential and then loosely by DFT, which in a few left the potential's cell as it was.", "In our tests the cohesive energies of 22 transition metals missed by 0.4 eV per atom on average, and a compound carries its elements' errors in proportion.", "Without spin–orbit coupling, which lowers free atoms of Tl, Pb, Bi and Po, the cohesive energy is too high.", "A label such as Mn1 counts that element's sites, in the structure's order.", "Our list of phases has no other structure of this formula, so none was compared.", "r²SCAN can give a metal moments that are too large, or that the real one lacks, and can choose the wrong order.", "r²SCAN's large moments on Mn made several metals' volumes over 5% too large in our tests."], "caution": "Some of these results are doubtful; see the notes after them.", "structure": {"cell": {"a": 4.264, "c": 20.61}, "sites": [["Sr", "4e", 0, 0, 0.4226], ["Mn", "2a", 0, 0, 0], ["Mn", "4d", 0, 0.5, 0.25], ["Bi", "4e", 0, 0, 0.1623], ["O", "4c", 0, 0.5, 0]], "relaxed_in": "r²SCAN", "before_relaxation": {"source": "a calculated one from the Materials Project", "space_group": "I4/mmm", "cell": {"a": 4.378, "c": 21.203}, "sites": [["Sr", "4e", 0, 0, 0.4244], ["Mn", "2a", 0, 0, 0], ["Mn", "4d", 0, 0.5, 0.25], ["Bi", "4e", 0, 0, 0.1592], ["O", "4c", 0, 0.5, 0]]}}, "values": {"formation_energy_eV_per_atom": -1.368, "energy_above_hull_meV_per_atom": 4, "cohesive_energy_eV_per_atom": 3.98, "band_gap_eV": 0.0, "states_at_fermi_level_per_eV_per_atom": null, "unenhanced_sommerfeld_coefficient_mJ_per_K2_per_mol_of_atoms": null, "density_g_per_cm3": 7.0, "volume_Å3_per_atom": 20.82, "magnetic_order": "antiferromagnetic", "kind_of_order_is_decided_in_this_method": true, "net_moment_μB_per_formula_unit": 0.0, "formation_energy_with_spin_orbit_eV_per_atom": -1.351, "band_gap_with_spin_orbit_eV": 0.0, "states_at_fermi_level_with_spin_orbit_per_eV_per_atom": null, "dimensions_of_bonding": 3, "is_polar": false, "nearest_neighbours_Å": {"Mn–O": 2.13, "Sr–O": 2.66, "Mn–Bi": 2.8}, "neighbours": {"Sr": "4 O at 2.66 Å, 1 Sr at 3.19 Å, 4 Mn at 3.41 Å and 4 Bi at 3.49 Å", "Mn1": "4 O at 2.13 Å and 2 Bi at 3.35 Å [MnO₄ square]", "Mn2": "4 Bi at 2.80 Å and 4 Mn at 3.02 Å", "Bi": "5 Mn (4 at 2.80 and 1 at 3.35 Å) and 4 Sr at 3.49 Å", "O": "2 Mn at 2.13 Å (180° apart) and 4 Sr at 2.66 Å [OMn₂Sr₄ octahedron, angles 74 to 106°]"}, "lowest_mixture_of_other_formulas": [{"formula": "Sr4Mn2O7", "space_group": "P2_1/c", "share_of_atoms": 0.413, "formation_energy_eV_per_atom": -2.765, "structure_is_by_analogy": true}, {"formula": "SrMnBi2", "space_group": "I4/mmm", "share_of_atoms": 0.381, "formation_energy_eV_per_atom": -0.599, "structure_is_from": "the Materials Project"}, {"formula": "Mn", "share_of_atoms": 0.143}, {"formula": "MnBi", "space_group": "P6_3/mmc", "share_of_atoms": 0.064, "formation_energy_eV_per_atom": -0.045, "structure_is_from": "the Materials Project"}], "energy_above_that_mixture_meV_per_atom": 4}, "notes_on_the_results": {"notes": ["Through its 4 O, Sr shares a face with 1 Sr, edges with 4 Mn, and corners with 8 Sr (Sr–O–Sr 106 to 180°). Through its 4 O, Mn1 shares edges with 8 Sr, and corners with 4 Mn (Mn–O–Mn 180°). That count leaves out Bi.", "The formation energy is relative to fcc Sr (ferromagnetic in r²SCAN, unlike the real metal; the moments lower that metal by about 8 meV per Sr atom), antiferromagnetic δ-Mn (lower in r²SCAN than its usual form), rhombohedral Bi and O₂ molecules.", "The relaxed crystal is itself among the listed phases, one from the Materials Project, and the Materials Project or the COD lists a sample in its space group.", "In its magnetic order, a distortion strains the crystal by up to 0.3%, which is averaged out in the structure that is given.", "It has no gap, as the valence and conduction bands overlap, by at least 0.09 eV.", "With spin–orbit coupling it has no gap, as the valence and conduction bands overlap by at least 0.05 eV. Without it there is none, as they overlap by at least 0.09 eV. The two overlaps come from different k-points, so a change in them needn't all be the coupling's.", "Its bands, in r²SCAN, touch or overlap only slightly, and that functional can close a real gap.", "No value is given for the states at the Fermi level or the Sommerfeld coefficient, since the states vary too steeply with energy there for an average to describe them."]}, "run_times": {"relaxation_and_ground_state": ["Our DFT code, r²SCAN single point, 6 runs (9 atoms, spin-polarised): from 10 s (64 k-points) to 28 s (512 k-points) on 4 vCPUs, summing to 94 s.", "Our DFT code, r²SCAN single point, 7 runs (18 atoms, spin-polarised): from 10 s to 22 s (both of those: 128 k-points, light settings) on 16 vCPUs (AMD EPYC), summing to 1.8 min.", "Our DFT code, r²SCAN relaxation, 2 runs (spin-polarised): 15 s (9 atoms, 243 k-points, 7 steps) and 22 s (18 atoms, 98 k-points, 6 steps) on 16 vCPUs (AMD EPYC).", "Our DFT code, r²SCAN single point with band energies, 3 runs (18 atoms, 252 k-points, spin-polarised): from 16 s (bands at 10 k-points) to 47 s (bands at 156 k-points) on 16 vCPUs (AMD EPYC), summing to 91 s.", "Our DFT code, r²SCAN single point with density of states (18 atoms, 50 k-points, 400-point k-mesh for the density of states, spin-polarised): 24 s on 16 vCPUs (AMD EPYC).", "Our DFT code, r²SCAN+SOC single point with density of states (18 atoms, 50 k-points, 400-point k-mesh for the density of states): 7.1 min on 16 vCPUs (AMD EPYC).", "Our DFT code, r²SCAN+SOC single point with band energies (18 atoms, 50 k-points, bands at 14 k-points): 3.8 min on 16 vCPUs (AMD EPYC).", "Together these used 4.2 vCPU-hours."]}}